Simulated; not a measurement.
{"property": "hyperfine couplings of a paramagnetic defect, as ESR and ENDOR would see them", "host": "wurtzite AlN", "formula": "AlN", "defect": "Zn on a site of Al next to an interstitial H", "symbol": "Zn_Al–H_i", "charge": -1, "spin_S": "1/2", "method": "Every coupling is calculated by DFT, and not measured, in the plane-wave PAW program VASP 6.6.1 (a patched build), with the tensors as in Szász, Hornos, Marsman and Gali (Phys. Rev. B 88, 075202). Each is under its method's name: the screened hybrid HSE06; DD-PBE0, an unscreened hybrid with a share of 1/ε∞ = 0.236 of exact exchange (with ε∞ from r²SCAN in our DFT code); the meta-GGA r²SCAN; or the GGA PBEsol. With less exact exchange a trapped carrier tends to spread further. The cell has 160 sites, on r²SCAN's lattice from our DFT code, with the Γ point alone, a cutoff of 400 eV and the PAW files Al_GW, H, N and Zn_GW. The starting structure and the spin came from an earlier search over sites, shapes and spins, in r²SCAN and HSE06 in our DFT code. HSE06 relaxed it at that spin, aiming at forces under 0.05 eV/Å. Each method was then made self-consistent at that one structure and spin, from HSE06's orbitals. To show the one k-point's error, which is probably smaller in the hybrids, PBEsol was also run on a 2×2×2 Monkhorst–Pack mesh. The contact term includes VASP's perturbative term for the core's polarisation at N, which VASP finds with a GGA's potential in every method. It leaves out the frozen core's polarisation at Al and Zn. The calculation is scalar-relativistic, with no spin–orbit coupling, and so has no g shift and no orbital term. It has no vibrations either. Nuclear spins, moments and abundances are from EasySpin's table, after Stone (IAEA INDC(NDS)-0658 and 0650). For Zn the quadrupole moment is from Stone's later table (INDC(NDS)-0833).", "lab_check": "For nuclei other than transition-metal guests' own, the method passed its check against 73 measured couplings of 45 centres: HSE06's median error in a coupling's size was 7%, with 65 within 30%. DD-PBE0's was 7%, r²SCAN's 10% and PBEsol's 19%. HSE06's median error in 16 measured quadrupole couplings' sizes was 8%, and 58 of 71 centres had the point group of their source's model. Signs weren't checked, and many of the measured values were read from abstracts or from others' tables. Another 8 measured centres have no finished calculation.", "known_error": "In tests in HSE06 on a few centres, the largest coupling of the atom with the most spin changed by up to 7% in a cell twice as large (5 centres, in SiC, AlN, Si₃N₄ and HfO₂), by up to 3% with a higher cutoff and finer grids (9 centres), and by under 1% when relaxed further (10). In the first two of those tests, weaker couplings changed by up to 11% and 6%. All of those were at the Γ point. For five more centres in smaller cells of InGaZnO₄, In₂O₃ and ZnO, three of them at a mean-value point, the higher cutoff and finer grids changed none by over 4%. In narrower gaps the spin reaches further, and the errors are larger: for Se⁺ in Si, in PBEsol, 512 sites on a mesh changed the nearest Si's coupling by about 20%, and a weaker one by over a factor of two. Each PAW file was tested on a few small radicals or free ions, against all-electron X2C in PySCF in the same functional, with the coupling's operator by our own code. Each isotope below has VASP's error in a for the worst test with s-like spin, and for the worst with pure p or d spin, whose a comes from polarisation alone, where there was such a test. Those errors are percentages of the all-electron HSE06 value, and a positive one lies on the side away from zero. With p or d spin, much of r²SCAN's and PBEsol's difference from HSE06 in a is this error in the core's treatment, so b and the atoms' spins compare the functionals more fairly. The field gradients weren't tested in that way. Quadrupole couplings of B, Zn, Ga, Ge and In may be somewhat off. Searching 61 defects again, with three times the random moves, found a lower state at 7 of their 183 stable charges (4%).", "definitions": "Couplings are for H = S·A·I, with the state's whole spin S, and include the sign of the isotope's magnetic moment. The isotropic part a is the contact term. The axial part b is half of the dipolar principal value of largest size, so an axial tensor has a + 2b along its axis and a − b across it. At g = 2, 28.0 MHz splits a line by 1 mT. Vzz is the electric field gradient's principal value of largest size, and η is |Vxx − Vyy|/|Vzz|. In the methods other than HSE06, b and Vzz are from the principal values whose axes lie nearest to HSE06's. An atom's spin is the net spin, in electrons, of all the space that is nearer to it than to any other atom, so a vacancy's is shared among its neighbours. The parts by angular momentum are those within its PAW sphere, which misses much of a diffuse orbital and can take in some of a neighbour's. Places are in Å from the defect's middle. They and the axes are in the Cartesian frame of the primitive cell below. A small v is a vacancy.", "notes": ["In the search this charge was never the lowest, at any Fermi level in the gap, so it would be seen only out of equilibrium, as after light or irradiation.", "The quadrupole coupling of Al may be somewhat too small, through its PAW file."], "structure_in_HSE06": {"in_words": "One H lies between the sites, with 3 Al at 1.96 to 2.05 Å and 4 N at 2.07 to 2.33 Å. One Zn lies on a 4-fold site of Al, with 4 N at 2.01 to 2.04 Å and 1 H at 2.37 Å. Those two atoms are 2.37 Å apart.", "atoms_as_element_x_y_z_spin": ["H 0.75 -0.43 -0.81 0.54", "Zn -0.75 0.43 0.81 0.00", "Al -0.72 -1.36 -1.71 0.00", "Al 0.82 1.31 -1.71 0.00", "N -2.39 1.38 0.14 0.00", "N -0.74 0.43 2.83 0.00", "N 0.92 1.40 0.16 0.08", "N -0.75 -1.50 0.16 0.08", "Al 2.34 -1.35 -1.72 0.01", "N 2.38 -1.38 0.20 0.05", "N -0.76 0.44 -2.34 0.05", "N 2.39 0.44 -2.34 0.04", "N 0.82 -2.29 -2.34 0.04", "Al 2.37 0.44 0.78 0.00", "Al 0.81 -2.28 0.78 0.00"]}, "spin_on_all_atoms_by_element": {"HSE06": {"Al": 0.08, "H": 0.54, "N": 0.38, "Zn": 0.0}, "DD-PBE0": {"Al": 0.08, "H": 0.54, "N": 0.39, "Zn": 0.0}, "r²SCAN": {"Al": 0.08, "H": 0.52, "N": 0.4, "Zn": 0.0}, "PBEsol": {"Al": 0.11, "H": 0.48, "N": 0.41, "Zn": 0.0}, "PBEsol on the mesh": {"Al": 0.1, "H": 0.48, "N": 0.41, "Zn": 0.0}}, "isotopes": {"¹H": {"I": "1/2", "γ/2π_MHz/T": 42.577, "natural_abundance_percent": 99.9885, "tests_on_radicals": {"with s-like spin": {"all_electron_a_in_HSE06_MHz": 1440, "VASP's_error_percent": {"HSE06": 0, "r²SCAN": 1, "PBEsol": 0}}}}, "⁶⁷Zn": {"I": "5/2", "γ/2π_MHz/T": 2.669, "Q_barn": 0.122, "natural_abundance_percent": 4.1, "tests_on_radicals": {"with s-like spin": {"all_electron_a_in_HSE06_MHz": 577, "VASP's_error_percent": {"HSE06": -2, "r²SCAN": -1, "PBEsol": 0}}, "VASP's_error_in_b_in_HSE06_percent": 3}}, "²⁷Al": {"I": "5/2", "γ/2π_MHz/T": 11.103, "Q_barn": 0.1466, "natural_abundance_percent": 100.0, "tests_on_radicals": {"with s-like spin": {"all_electron_a_in_HSE06_MHz": 640, "VASP's_error_percent": {"HSE06": -1, "r²SCAN": -5, "PBEsol": 0}}, "with pure p spin": {"all_electron_a_in_HSE06_MHz": -118, "VASP's_error_percent": {"HSE06": 4, "r²SCAN": 11, "PBEsol": -4}}, "VASP's_error_in_b_in_HSE06_percent": 0}}, "¹⁴N": {"I": "1", "γ/2π_MHz/T": 3.078, "Q_barn": 0.02044, "natural_abundance_percent": 99.632, "tests_on_radicals": {"with s-like spin": {"all_electron_a_in_HSE06_MHz": 127, "VASP's_error_percent": {"HSE06": 2, "r²SCAN": 13, "PBEsol": 5}}, "with pure p spin": {"all_electron_a_in_HSE06_MHz": 26.2, "VASP's_error_percent": {"HSE06": 6, "r²SCAN": 67, "PBEsol": 22}}, "VASP's_error_in_b_in_HSE06_percent": 3}}}, "about_the_shells": "No symmetry was imposed on the runs. The approximate point group has those of the crystal's operations that keep the nearby atoms within 0.07 Å (0.2 Å in a flexible network, if its bonds match), and the main spins and their couplings within 15%, in HSE06 or on a mesh if one was run. Spins and tensors are averaged over it, since the supercell and its k-point often have less symmetry than the defect. Where they split like nuclei by more than that, the group found is too low. A shell is the nuclei of one element that lie about as far from the defect's middle and whose principal values match within about 5% of the largest, by symmetry or by chance. Its values are their mean, and its place, neighbours and axis are those of one of them. Only the defect's own atoms, those with the most spin and the most strongly coupled are given, and none that lies nearly as close to the defect's image in the next cell. The values are for one frozen structure, whose spin can be gathered on fewer atoms than ESR finds. A real centre that hops or tunnels between like distortions shows their average, and one on another of the host's sites may differ.", "approximate_point_group": "Cs", "shells": [{"nucleus": "¹H", "count": 1, "role": "the defect's own and the one with the most spin in HSE06", "place_Å": "0.75 -0.43 -0.81", "neighbours": "3 Al at 1.96 to 2.05 Å and 3 N at 2.07 to 2.14 Å", "spin_on_each_atom": {"HSE06": 0.54, "DD-PBE0": 0.538, "r²SCAN": 0.524, "PBEsol": 0.485, "PBEsol on the mesh": 0.484}, "spin_in_its_sphere_in_HSE06": {"s": 0.296, "p": 0.002}, "isotropic_a_MHz": {"HSE06": 1130, "DD-PBE0": 1127, "r²SCAN": 1136, "PBEsol": 980, "PBEsol on the mesh": 979}, "axial_b_MHz": {"HSE06": 1.24, "DD-PBE0": 1.23, "r²SCAN": 1.37, "PBEsol": 0.92, "PBEsol on the mesh": 0.89}, "principal_values_in_HSE06_MHz": [1132, 1129, 1128]}, {"nucleus": "⁶⁷Zn", "count": 1, "role": "the defect's own", "place_Å": "-0.75 0.43 0.81", "from_the_nearest_atom_with_the_most_spin_Å": 2.37, "neighbours": "4 N at 2.01 to 2.04 Å", "spin_on_each_atom": {"HSE06": 0.0, "DD-PBE0": 0.0, "r²SCAN": 0.0, "PBEsol": 0.002, "PBEsol on the mesh": 0.002}, "spin_in_its_sphere_in_HSE06": {"s": 0.001, "p": -0.001}, "isotropic_a_MHz": {"HSE06": 2.8, "DD-PBE0": 2.94, "r²SCAN": 3.76, "PBEsol": 5.01, "PBEsol on the mesh": 4.95}, "axial_b_MHz": {"HSE06": 0.28, "DD-PBE0": 0.29, "r²SCAN": 0.29, "PBEsol": 0.38, "PBEsol on the mesh": 0.37}, "principal_values_in_HSE06_MHz": [3.37, 2.53, 2.49], "axis_of_b_in_HSE06": "0.66 -0.38 -0.64", "quadrupole_coupling_eQVzz/h_MHz": {"HSE06": -2.71, "DD-PBE0": -2.71, "r²SCAN": -2.72, "PBEsol": -2.74, "PBEsol on the mesh": -2.64}, "η_in_HSE06": 0.02}, {"nucleus": "²⁷Al", "count": 2, "place_Å": "0.82 3.13 0.77", "from_the_nearest_atom_with_the_most_spin_Å": 3.9, "neighbours": "4 N at 1.84 to 1.91 Å", "spin_on_each_atom": {"HSE06": 0.014, "DD-PBE0": 0.014, "r²SCAN": 0.015, "PBEsol": 0.015, "PBEsol on the mesh": 0.015}, "spin_in_its_sphere_in_HSE06": {"s": 0.004, "p": 0.008, "d": 0.002}, "isotropic_a_MHz": {"HSE06": 38.1, "DD-PBE0": 38.5, "r²SCAN": 41.2, "PBEsol": 42.2, "PBEsol on the mesh": 37.4}, "axial_b_MHz": {"HSE06": 3.5, "DD-PBE0": 3.51, "r²SCAN": 3.64, "PBEsol": 3.57, "PBEsol on the mesh": 3.63}, "principal_values_in_HSE06_MHz": [45.1, 34.6, 34.5], "axis_of_b_in_HSE06": "-0.09 0.95 0.28", "quadrupole_coupling_eQVzz/h_MHz": {"HSE06": -3.95, "DD-PBE0": -3.95, "r²SCAN": -3.81, "PBEsol": -3.77, "PBEsol on the mesh": -3.78}, "η_in_HSE06": 0.46}, {"nucleus": "²⁷Al", "count": 1, "place_Å": "3.93 -2.27 0.77", "from_the_nearest_atom_with_the_most_spin_Å": 4.0, "neighbours": "4 N at 1.87 to 1.90 Å", "spin_on_each_atom": {"HSE06": 0.01, "DD-PBE0": 0.011, "r²SCAN": 0.011, "PBEsol": 0.012, "PBEsol on the mesh": 0.011}, "spin_in_its_sphere_in_HSE06": {"s": 0.003, "p": 0.005, "d": 0.001}, "isotropic_a_MHz": {"HSE06": 27.7, "DD-PBE0": 28.0, "r²SCAN": 29.8, "PBEsol": 32.1, "PBEsol on the mesh": 25.6}, "axial_b_MHz": {"HSE06": 2.41, "DD-PBE0": 2.42, "r²SCAN": 2.47, "PBEsol": 2.49, "PBEsol on the mesh": 2.56}, "principal_values_in_HSE06_MHz": [32.5, 25.3, 25.2], "axis_of_b_in_HSE06": "0.84 -0.49 0.23", "quadrupole_coupling_eQVzz/h_MHz": {"HSE06": 1.95, "DD-PBE0": 1.95, "r²SCAN": 1.93, "PBEsol": 1.89, "PBEsol on the mesh": 1.88}, "η_in_HSE06": 0.49}, {"nucleus": "¹⁴N", "count": 2, "place_Å": "-0.75 -1.50 0.16", "from_the_nearest_atom_with_the_most_spin_Å": 2.07, "neighbours": "3 Al at 1.84 to 1.88 Å, 1 Zn at 2.04 Å and 1 H at 2.07 Å", "spin_on_each_atom": {"HSE06": 0.081, "DD-PBE0": 0.081, "r²SCAN": 0.084, "PBEsol": 0.081, "PBEsol on the mesh": 0.081}, "spin_in_its_sphere_in_HSE06": {"s": 0.007, "p": 0.057}, "isotropic_a_MHz": {"HSE06": 18.0, "DD-PBE0": 17.8, "r²SCAN": 19.8, "PBEsol": 15.4, "PBEsol on the mesh": 14.4}, "core's_part_of_a_in_HSE06_MHz": -4.01, "axial_b_MHz": {"HSE06": 4.41, "DD-PBE0": 4.41, "r²SCAN": 4.64, "PBEsol": 4.23, "PBEsol on the mesh": 4.26}, "principal_values_in_HSE06_MHz": [26.8, 13.6, 13.5], "axis_of_b_in_HSE06": "0.66 0.58 -0.48", "quadrupole_coupling_eQVzz/h_MHz": {"HSE06": 0.41, "DD-PBE0": 0.41, "r²SCAN": 0.46, "PBEsol": 0.52, "PBEsol on the mesh": 0.52}, "η_in_HSE06": 0.95}, {"nucleus": "¹⁴N", "count": 1, "place_Å": "2.38 -1.38 0.20", "from_the_nearest_atom_with_the_most_spin_Å": 2.14, "neighbours": "4 Al at 1.87 to 1.92 Å and 1 H at 2.14 Å", "spin_on_each_atom": {"HSE06": 0.053, "DD-PBE0": 0.053, "r²SCAN": 0.055, "PBEsol": 0.054, "PBEsol on the mesh": 0.056}, "spin_in_its_sphere_in_HSE06": {"s": 0.005, "p": 0.037}, "isotropic_a_MHz": {"HSE06": 11.9, "DD-PBE0": 11.8, "r²SCAN": 13.2, "PBEsol": 10.5, "PBEsol on the mesh": 9.39}, "core's_part_of_a_in_HSE06_MHz": -2.63, "axial_b_MHz": {"HSE06": 3.03, "DD-PBE0": 3.03, "r²SCAN": 3.13, "PBEsol": 2.92, "PBEsol on the mesh": 3.03}, "principal_values_in_HSE06_MHz": [17.9, 8.84, 8.84], "axis_of_b_in_HSE06": "0.70 -0.41 0.58", "quadrupole_coupling_eQVzz/h_MHz": {"HSE06": 0.13, "DD-PBE0": 0.13, "r²SCAN": 0.12, "PBEsol": 0.14, "PBEsol on the mesh": 0.13}, "η_in_HSE06": 0.79}, {"nucleus": "²⁷Al", "count": 2, "place_Å": "-0.73 -1.36 -1.71", "from_the_nearest_atom_with_the_most_spin_Å": 1.96, "neighbours": "4 N at 1.88 to 1.91 Å and 1 H at 1.96 Å", "spin_on_each_atom": {"HSE06": 0.004, "DD-PBE0": 0.004, "r²SCAN": 0.003, "PBEsol": 0.008, "PBEsol on the mesh": 0.009}, "spin_in_its_sphere_in_HSE06": {"s": -0.002, "p": -0.002, "d": 0.007}, "isotropic_a_MHz": {"HSE06": -15.5, "DD-PBE0": -15.0, "r²SCAN": -13.0, "PBEsol": -3.75, "PBEsol on the mesh": -2.5}, "axial_b_MHz": {"HSE06": 1.54, "DD-PBE0": 1.54, "r²SCAN": 1.32, "PBEsol": 1.75, "PBEsol on the mesh": 1.76}, "principal_values_in_HSE06_MHz": [-17.1, -17.0, -12.4], "axis_of_b_in_HSE06": "0.85 0.44 0.30", "quadrupole_coupling_eQVzz/h_MHz": {"HSE06": -1.96, "DD-PBE0": -1.95, "r²SCAN": -1.86, "PBEsol": -1.76, "PBEsol on the mesh": -1.77}, "η_in_HSE06": 0.28}, {"nucleus": "¹⁴N", "count": 1, "place_Å": "-0.76 0.44 -2.34", "from_the_nearest_atom_with_the_most_spin_Å": 2.33, "neighbours": "4 Al at 1.88 to 1.91 Å", "spin_on_each_atom": {"HSE06": 0.052, "DD-PBE0": 0.052, "r²SCAN": 0.054, "PBEsol": 0.054, "PBEsol on the mesh": 0.055}, "spin_in_its_sphere_in_HSE06": {"s": 0.004, "p": 0.035}, "isotropic_a_MHz": {"HSE06": 8.62, "DD-PBE0": 8.56, "r²SCAN": 9.95, "PBEsol": 7.46, "PBEsol on the mesh": 6.62}, "core's_part_of_a_in_HSE06_MHz": -2.58, "axial_b_MHz": {"HSE06": 2.92, "DD-PBE0": 2.92, "r²SCAN": 3.06, "PBEsol": 2.83, "PBEsol on the mesh": 2.94}, "principal_values_in_HSE06_MHz": [14.5, 5.73, 5.67], "axis_of_b_in_HSE06": "0.69 -0.40 0.60", "quadrupole_coupling_eQVzz/h_MHz": {"HSE06": -0.09, "DD-PBE0": -0.09, "r²SCAN": -0.09, "PBEsol": -0.08, "PBEsol on the mesh": -0.11}}], "agreement_between_methods": {"about": "Each is against HSE06. The overlap is 1 − Σ|s − s′|/Σ(|s| + |s′|) over all atoms, and is 1 where their spins are the same. The counts and the mean are over the shells above that have a principal value of 5 MHz or more in HSE06, and the mean is of the changes' sizes, in the principal value whose axis lies nearest to that of HSE06's largest. DD-PBE0 has nearly HSE06's share of exact exchange in this host, so their agreement is little test.", "DD-PBE0": {"overlap_of_the_atoms'_spins": 1.0, "shells_with_the_same_sign_of_a": "7 of 7", "same_strongest_shell": true, "mean_change_in_the_largest_principal_value_percent": 1}, "r²SCAN": {"overlap_of_the_atoms'_spins": 0.98, "shells_with_the_same_sign_of_a": "7 of 7", "same_strongest_shell": true, "mean_change_in_the_largest_principal_value_percent": 8}, "PBEsol": {"overlap_of_the_atoms'_spins": 0.95, "shells_with_the_same_sign_of_a": "7 of 7", "same_strongest_shell": true, "mean_change_in_the_largest_principal_value_percent": 19}}, "host_crystal": {"space_group": "P6_3mc", "primitive_cell_Å": ["3.1071 0.0000 0.0000", "-1.5536 2.6908 0.0000", "0.0000 0.0000 4.9789"], "supercell_matrix": [[-4, 0, 0], [1, -2, 2], [2, 5, 0]], "nearest_image_Å": 12.4}, "run_times": ["a rough start in PBEsol or PBEsol+U, an HSE06 relaxation, and the couplings in HSE06 and then in the three other methods, and in PBEsol on a mesh, in VASP (161 atoms): 3,629 s on 16 vCPUs (AMD EPYC)."]}